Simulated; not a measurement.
{"material": "amorphous In₀.₇Ca₀.₃O₁.₃₅ on 4H-SiC", "family": "amorphous insulators on GaN and silicon carbide", "design": {"channel": "4H-SiC", "host": "In", "guest": "Ca", "share": 0.3, "nitrogen": 0}, "what": "one periodic stack of amorphous In₀.₇Ca₀.₃O₁.₃₅ and 4H-SiC(0001), with two interfaces", "formula": "Ca14In32C120H24O74Si120", "method": "Quenched from the melt with the learned potential PET-MAD, and partly relaxed in r²SCAN with the channel's inner planes held. The barriers use this stack's line-up, HSE06 edges for the channel, and dielectric-dependent PBE0 edges for the vibrating glass. The channel is two mirrored halves, whose backs are capped with hydrogen and face each other across a gap.", "check_against_measurements": {"summary": "Barriers for holes were compared with 18 photoemission values from three groups, mostly of simple oxides on GaN. A change of insulator within one group's values was 0.63 eV off, against 1.03 eV for predicting no change, but among the metal oxides alone it was hardly better than predicting no change. Barriers for electrons failed the same check (1.6 eV off, no better than no change), and oxynitrides, the interface's own dipole and the other properties are unchecked.", "properties": {"barrier for holes": {"bar": "missed, with an error in a change of 0.63 eV, where 0.5 was allowed and predicting no change gives 1.03", "least_change_taken_as_resolved": "0.65 eV"}}, "failed": {"barrier for electrons": "an error in a change of 1.63 eV, against a bar of 0.50 and 1.60 for predicting no change"}}, "known_limit": "Against 12 measured cases on GaN and SiC, ten of this method's conduction edges were within about 0.8 eV, as often high as low. MgO's was about 3 eV too low, and that of an oxide of Al and Ti 1.5 eV too high. So a change in the barrier for electrons between insulators was no better than predicting none.", "caveats": ["By our own rule, a cell is partly crystallised if its cations' strongest Bragg peak is over half a perfect crystal's. Glassy ones have 0.15 to 0.4 of it, and some lie between.", "The hybrid's gaps of these glasses can miss those of real films by about 2 eV either way. Silica's is 9.9 eV against a measured 8.9 (Afanas'ev and Stesmans, 2000), and MgO's barriers on GaN are 2.3 eV for holes and 0.1 for electrons, against a measured 1.2 and 2.8 (Supardan and colleagues, 2019)."], "quench_ps": 13.8, "partly_crystallised": false, "strongest_bragg_peak_of_the_cations": 0.3, "barriers_ev": {"electrons": -2.491, "holes": 2.511}, "r2scan_gap_at_one_k_point_ev": 0.603, "largest_force_left_ev_angstrom": 0.04, "structure_from_learned_potential": {"lattice_angstrom": [[9.228, 5.328, 0.0], [-9.228, 5.328, 0.0], [0.0, 0.0, 47.36]], "sites_fractional": [["Si", 0.0004, 0.5053, 0.5802], ["Si", 0.1718, 0.8356, 0.5773], ["Si", 0.0044, 0.0016, 0.5787], ["Si", 0.1665, 0.3336, 0.5781], ["Si", 0.33, 0.6631, 0.5806], ["Si", 0.3347, 0.1698, 0.577], ["Si", 0.4991, 0.5018, 0.5791], ["Si", 0.666, 0.8349, 0.5806], ["Si", 0.5021, 0.0032, 0.5791], ["Si", 0.669, 0.3397, 0.5794], ["Si", 0.838, 0.6722, 0.5791], ["Si", 0.8332, 0.1698, 0.5792], ["C", 0.1677, 0.6671, 0.5654], ["C", 0.3367, 0.0033, 0.5649], ["C", 0.1673, 0.1681, 0.5646], ["C", 0.3331, 0.5007, 0.5653], ["C", 0.499, 0.833, 0.5668], ["C", 0.5014, 0.3369, 0.5651], ["C", 0.6679, 0.6696, 0.5665], ["C", 0.8342, 0.0013, 0.5664], ["C", 0.6677, 0.1701, 0.5657], ["C", 0.8358, 0.5046, 0.5655], ["C", 0.004, 0.8361, 0.565], ["C", 0.9999, 0.3367, 0.5662], ["Si", 0.1667, 0.6662, 0.5258], ["Si", 0.3341, 0.0005, 0.5253], ["Si", 0.1665, 0.1669, 0.5252], ["Si", 0.3334, 0.5004, 0.5257], ["Si", 0.4997, 0.8329, 0.5264], ["Si", 0.5004, 0.3342, 0.5255], ["Si", 0.6667, 0.6673, 0.5262], ["Si", 0.8331, 0.9999, 0.5261], ["Si", 0.6668, 0.1673, 0.5259], ["Si", 0.834, 0.5008, 0.5259], ["Si", 0.0004, 0.8335, 0.5255], ["Si", 0.9997, 0.3342, 0.526], ["C", 0.1667, 0.5, 0.5123], ["C", 0.3333, 0.8333, 0.5123], ["C", 0.1667, 1.0, 0.5123], ["C", 0.3333, 0.3333, 0.5123], ["C", 0.5, 0.6667, 0.5123], ["C", 0.5, 0.1667, 0.5123], ["C", 0.6667, 0.5, 0.5123], ["C", 0.8333, 0.8333, 0.5123], ["C", 0.6667, 1.0, 0.5123], ["C", 0.8333, 0.3333, 0.5123], ["C", 0.0, 0.6667, 0.5123], ["C", 0.0, 0.1667, 0.5123], ["Si", 0.1667, 0.5, 0.4723], ["Si", 0.3333, 0.8333, 0.4723], ["Si", 0.1667, 1.0, 0.4723], ["Si", 0.3333, 0.3333, 0.4723], ["Si", 0.5, 0.6667, 0.4723], ["Si", 0.5, 0.1667, 0.4723], ["Si", 0.6667, 0.5, 0.4723], ["Si", 0.8333, 0.8333, 0.4723], ["Si", 0.6667, 1.0, 0.4723], ["Si", 0.8333, 0.3333, 0.4723], ["Si", 0.0, 0.6667, 0.4723], ["Si", 0.0, 0.1667, 0.4723], ["C", 0.1667, 0.6667, 0.459], ["C", 0.3333, 0.0, 0.459], ["C", 0.1667, 0.1667, 0.459], ["C", 0.3333, 0.5, 0.459], ["C", 0.5, 0.8333, 0.459], ["C", 0.5, 0.3333, 0.459], ["C", 0.6667, 0.6667, 0.459], ["C", 0.8333, 0.0, 0.459], ["C", 0.6667, 0.1667, 0.459], ["C", 0.8333, 0.5, 0.459], ["C", 0.0, 0.8333, 0.459], ["C", 0.0, 0.3333, 0.459], ["Si", 0.1667, 0.6667, 0.4191], ["Si", 0.3333, 0.0, 0.4191], ["Si", 0.1667, 0.1667, 0.4191], ["Si", 0.3333, 0.5, 0.4191], ["Si", 0.5, 0.8333, 0.4191], ["Si", 0.5, 0.3333, 0.4191], ["Si", 0.6667, 0.6667, 0.4191], ["Si", 0.8333, 0.0, 0.4191], ["Si", 0.6667, 0.1667, 0.4191], ["Si", 0.8333, 0.5, 0.4191], ["Si", 0.0, 0.8333, 0.4191], ["Si", 0.0, 0.3333, 0.4191], ["C", 1.0, 0.5, 0.406], ["C", 0.1667, 0.8333, 0.406], ["C", 0.0, 0.0, 0.406], ["C", 0.1667, 0.3333, 0.406], ["C", 0.3333, 0.6667, 0.406], ["C", 0.3333, 0.1667, 0.406], ["C", 0.5, 0.5, 0.406], ["C", 0.6667, 0.8333, 0.406], ["C", 0.5, 1.0, 0.406], ["C", 0.6667, 0.3333, 0.406], ["C", 0.8333, 0.6667, 0.406], ["C", 0.8333, 0.1667, 0.406], ["Si", 1.0, 0.5, 0.366], ["Si", 0.1667, 0.8333, 0.366], ["Si", 0.0, 0.0, 0.366], ["Si", 0.1667, 0.3333, 0.366], ["Si", 0.3333, 0.6667, 0.366], ["Si", 0.3333, 0.1667, 0.366], ["Si", 0.5, 0.5, 0.366], ["Si", 0.6667, 0.8333, 0.366], ["Si", 0.5, 1.0, 0.366], ["Si", 0.6667, 0.3333, 0.366], ["Si", 0.8333, 0.6667, 0.366], ["Si", 0.8333, 0.1667, 0.366], ["C", 0.1667, 0.6667, 0.3527], ["C", 0.3333, 0.0, 0.3527], ["C", 0.1667, 0.1667, 0.3527], ["C", 0.3333, 0.5, 0.3527], ["C", 0.5, 0.8333, 0.3527], ["C", 0.5, 0.3333, 0.3527], ["C", 0.6667, 0.6667, 0.3527], ["C", 0.8333, 0.0, 0.3527], ["C", 0.6667, 0.1667, 0.3527], ["C", 0.8333, 0.5, 0.3527], ["C", 0.0, 0.8333, 0.3527], ["C", 0.0, 0.3333, 0.3527], ["H", 0.1667, 0.6667, 0.3301], ["H", 0.3333, 0.0, 0.3301], ["H", 0.1667, 0.1667, 0.3301], ["H", 0.3333, 0.5, 0.3301], ["H", 0.5, 0.8333, 0.3301], ["H", 0.5, 0.3333, 0.3301], ["H", 0.6667, 0.6667, 0.3301], ["H", 0.8333, 0.0, 0.3301], ["H", 0.6667, 0.1667, 0.3301], ["H", 0.8333, 0.5, 0.3301], ["H", 0.0, 0.8333, 0.3301], ["H", 0.0, 0.3333, 0.3301], ["Si", 0.9985, 0.502, 0.9999], ["Si", 0.1665, 0.8413, 0.9988], ["Si", 0.0002, 0.0032, 0.0004], ["Si", 0.1631, 0.333, 0.9995], ["Si", 0.3317, 0.6658, 0.0004], ["Si", 0.3406, 0.17, 0.9985], ["Si", 0.4968, 0.4992, 0.9989], ["Si", 0.6645, 0.8345, 0.0022], ["Si", 0.4952, 0.9931, 0.9994], ["Si", 0.6677, 0.336, 0.9991], ["Si", 0.8341, 0.6704, 0.9994], ["Si", 0.8265, 0.163, 0.9997], ["C", 0.1658, 0.67, 0.0124], ["C", 0.334, 0.0016, 0.0132], ["C", 0.1695, 0.1693, 0.0123], ["C", 0.3303, 0.4983, 0.0129], ["C", 0.4969, 0.8306, 0.0143], ["C", 0.5019, 0.3368, 0.013], ["C", 0.6647, 0.6657, 0.013], ["C", 0.8328, 0.0014, 0.0139], ["C", 0.662, 0.1647, 0.0127], ["C", 0.8338, 0.5032, 0.013], ["C", 0.9988, 0.8358, 0.0134], ["C", 0.9963, 0.3323, 0.0127], ["Si", 0.1665, 0.6676, 0.0526], ["Si", 0.3336, 0.0005, 0.0528], ["Si", 0.1676, 0.1673, 0.0526], ["Si", 0.3329, 0.4994, 0.0529], ["Si", 0.4991, 0.833, 0.0536], ["Si", 0.5003, 0.3338, 0.0527], ["Si", 0.6663, 0.6659, 0.0529], ["Si", 0.8335, 0.0005, 0.0534], ["Si", 0.6655, 0.1663, 0.0527], ["Si", 0.8333, 0.5007, 0.0528], ["Si", 0.9999, 0.8336, 0.053], ["Si", 0.9993, 0.333, 0.0528], ["C", 0.1667, 0.5, 0.0663], ["C", 0.3333, 0.8333, 0.0663], ["C", 0.1667, 1.0, 0.0663], ["C", 0.3333, 0.3333, 0.0663], ["C", 0.5, 0.6667, 0.0663], ["C", 0.5, 0.1667, 0.0663], ["C", 0.6667, 0.5, 0.0663], ["C", 0.8333, 0.8333, 0.0663], ["C", 0.6667, 1.0, 0.0663], ["C", 0.8333, 0.3333, 0.0663], ["C", 0.0, 0.6667, 0.0663], ["C", 0.0, 0.1667, 0.0663], ["Si", 0.1667, 0.5, 0.1063], ["Si", 0.3333, 0.8333, 0.1063], ["Si", 0.1667, 1.0, 0.1063], ["Si", 0.3333, 0.3333, 0.1063], ["Si", 0.5, 0.6667, 0.1063], ["Si", 0.5, 0.1667, 0.1063], ["Si", 0.6667, 0.5, 0.1063], ["Si", 0.8333, 0.8333, 0.1063], ["Si", 0.6667, 1.0, 0.1063], ["Si", 0.8333, 0.3333, 0.1063], ["Si", 0.0, 0.6667, 0.1063], ["Si", 0.0, 0.1667, 0.1063], ["C", 0.1667, 0.6667, 0.1196], ["C", 0.3333, 0.0, 0.1196], ["C", 0.1667, 0.1667, 0.1196], ["C", 0.3333, 0.5, 0.1196], ["C", 0.5, 0.8333, 0.1196], ["C", 0.5, 0.3333, 0.1196], ["C", 0.6667, 0.6667, 0.1196], ["C", 0.8333, 0.0, 0.1196], ["C", 0.6667, 0.1667, 0.1196], ["C", 0.8333, 0.5, 0.1196], ["C", 0.0, 0.8333, 0.1196], ["C", 0.0, 0.3333, 0.1196], ["Si", 0.1667, 0.6667, 0.1595], ["Si", 0.3333, 0.0, 0.1595], ["Si", 0.1667, 0.1667, 0.1595], ["Si", 0.3333, 0.5, 0.1595], ["Si", 0.5, 0.8333, 0.1595], ["Si", 0.5, 0.3333, 0.1595], ["Si", 0.6667, 0.6667, 0.1595], ["Si", 0.8333, 0.0, 0.1595], ["Si", 0.6667, 0.1667, 0.1595], ["Si", 0.8333, 0.5, 0.1595], ["Si", 0.0, 0.8333, 0.1595], ["Si", 0.0, 0.3333, 0.1595], ["C", 1.0, 0.5, 0.1727], ["C", 0.1667, 0.8333, 0.1727], ["C", 0.0, 0.0, 0.1727], ["C", 0.1667, 0.3333, 0.1727], ["C", 0.3333, 0.6667, 0.1727], ["C", 0.3333, 0.1667, 0.1727], ["C", 0.5, 0.5, 0.1727], ["C", 0.6667, 0.8333, 0.1727], ["C", 0.5, 1.0, 0.1727], ["C", 0.6667, 0.3333, 0.1727], ["C", 0.8333, 0.6667, 0.1727], ["C", 0.8333, 0.1667, 0.1727], ["Si", 1.0, 0.5, 0.2127], ["Si", 0.1667, 0.8333, 0.2127], ["Si", 0.0, 0.0, 0.2127], ["Si", 0.1667, 0.3333, 0.2127], ["Si", 0.3333, 0.6667, 0.2127], ["Si", 0.3333, 0.1667, 0.2127], ["Si", 0.5, 0.5, 0.2127], ["Si", 0.6667, 0.8333, 0.2127], ["Si", 0.5, 1.0, 0.2127], ["Si", 0.6667, 0.3333, 0.2127], ["Si", 0.8333, 0.6667, 0.2127], ["Si", 0.8333, 0.1667, 0.2127], ["C", 0.1667, 0.6667, 0.226], ["C", 0.3333, 0.0, 0.226], ["C", 0.1667, 0.1667, 0.226], ["C", 0.3333, 0.5, 0.226], ["C", 0.5, 0.8333, 0.226], ["C", 0.5, 0.3333, 0.226], ["C", 0.6667, 0.6667, 0.226], ["C", 0.8333, 0.0, 0.226], ["C", 0.6667, 0.1667, 0.226], ["C", 0.8333, 0.5, 0.226], ["C", 0.0, 0.8333, 0.226], ["C", 0.0, 0.3333, 0.226], ["H", 0.1667, 0.6667, 0.2486], ["H", 0.3333, 0.0, 0.2486], ["H", 0.1667, 0.1667, 0.2486], ["H", 0.3333, 0.5, 0.2486], ["H", 0.5, 0.8333, 0.2486], ["H", 0.5, 0.3333, 0.2486], ["H", 0.6667, 0.6667, 0.2486], ["H", 0.8333, 0.0, 0.2486], ["H", 0.6667, 0.1667, 0.2486], ["H", 0.8333, 0.5, 0.2486], ["H", 0.0, 0.8333, 0.2486], ["H", 0.0, 0.3333, 0.2486], ["O", 0.2986, 0.6225, 0.9122], ["O", 0.1828, 0.6151, 0.6729], ["O", 0.5776, 0.5742, 0.6867], ["In", 0.5346, 0.544, 0.7652], ["Ca", 0.6703, 0.5068, 0.9356], ["In", 0.9974, 0.8355, 0.8751], ["O", 0.3067, 0.7703, 0.8543], ["O", 0.5701, 0.1264, 0.8465], ["In", 0.9746, 0.5168, 0.6902], ["O", 0.0049, 0.5181, 0.6149], ["O", 0.2751, 0.0129, 0.8081], ["O", 0.6373, 0.1935, 0.7892], ["Ca", 0.0992, 0.0648, 0.6941], ["Ca", 0.0542, 0.204, 0.8777], ["O", 0.3497, 0.0491, 0.9016], ["O", 0.332, 0.6593, 0.9656], ["O", 0.3413, 0.4985, 0.7443], ["In", 0.696, 0.0623, 0.8158], ["In", 0.6963, 0.8473, 0.883], ["O", 0.359, 0.1739, 0.9646], ["O", 0.9436, 0.4101, 0.7275], ["In", 0.0067, 0.6178, 0.8067], ["O", 0.0916, 0.7065, 0.7651], ["O", 0.6644, 0.8437, 0.9678], ["In", 0.0244, 0.7405, 0.6412], ["O", 0.1664, 0.3265, 0.6126], ["O", 0.9279, 0.4107, 0.7859], ["Ca", 0.5434, 0.1536, 0.9376], ["Ca", 0.1377, 0.5162, 0.7582], ["Ca", 0.3505, 0.5584, 0.6982], ["O", 0.6728, 0.3522, 0.6131], ["O", 0.0115, 0.9991, 0.6133], ["O", 0.3447, 0.189, 0.7168], ["In", 0.9653, 0.3204, 0.9428], ["O", 0.1531, 0.3358, 0.964], ["O", 0.9991, 0.5019, 0.9651], ["In", 0.3338, 0.0206, 0.6387], ["In", 0.855, 0.0119, 0.6344], ["Ca", 0.147, 0.6878, 0.9379], ["O", 0.8289, 0.1688, 0.614], ["O", 0.4412, 0.3161, 0.845], ["O", 0.0916, 0.9994, 0.7664], ["In", 0.5, 0.8068, 0.9383], ["In", 0.0306, 0.3615, 0.8202], ["Ca", 0.7841, 0.3231, 0.8703], ["O", 0.6775, 0.4811, 0.7439], ["O", 0.1642, 0.8574, 0.9649], ["O", 0.3297, 0.1696, 0.6117], ["O", 0.2006, 0.4206, 0.853], ["In", 0.4189, 0.2598, 0.8861], ["O", 0.9097, 0.3194, 0.6682], ["O", 0.9137, 0.8707, 0.7194], ["O", 0.8499, 0.9811, 0.7989], ["In", 0.0803, 0.0397, 0.8102], ["In", 0.3434, 0.3318, 0.6389], ["O", 0.9766, 0.511, 0.8456], ["O", 0.6505, 0.2441, 0.7121], ["In", 0.712, 0.7877, 0.7017], ["O", 0.8365, 0.0039, 0.6772], ["O", 0.6747, 0.3442, 0.9651], ["O", 0.0389, 0.1852, 0.7277], ["O", 0.1878, 0.8425, 0.6119], ["In", 0.2444, 0.9222, 0.7689], ["In", 0.8274, 0.8504, 0.9431], ["O", 0.4875, 0.9686, 0.9652], ["In", 0.479, 0.1996, 0.813], ["In", 0.1227, 0.452, 0.6411], ["In", 0.3232, 0.4674, 0.9359], ["Ca", 0.6812, 0.2115, 0.6451], ["O", 0.6191, 0.8648, 0.8427], ["O", 0.6651, 0.8418, 0.6158], ["O", 0.6286, 0.7112, 0.9186], ["O", 0.3776, 0.9205, 0.7383], ["O", 0.4978, 0.2957, 0.6621], ["In", 0.7498, 0.3155, 0.7545], ["In", 0.4397, 0.9607, 0.8742], ["O", 0.4957, 0.5009, 0.6136], ["In", 0.8729, 0.1951, 0.7051], ["O", 0.5123, 0.6141, 0.8083], ["O", 0.8332, 0.6788, 0.9645], ["O", 0.4772, 0.0075, 0.6671], ["Ca", 0.2423, 0.2511, 0.7539], ["O", 0.6247, 0.337, 0.9024], ["O", 0.4322, 0.3394, 0.7868], ["O", 0.8704, 0.1916, 0.8441], ["O", 0.8811, 0.7159, 0.8008], ["O", 0.8151, 0.1546, 0.965], ["O", 0.5152, 0.896, 0.7901], ["O", 0.4902, 0.4979, 0.9639], ["O", 0.9997, 0.0091, 0.9659], ["In", 0.1534, 0.5776, 0.8757], ["O", 0.8752, 0.6134, 0.6717], ["O", 0.9828, 0.3593, 0.9009], ["O", 0.2673, 0.287, 0.9093], ["O", 0.154, 0.9332, 0.6649], ["O", 0.0839, 0.0292, 0.8534], ["Ca", 0.4715, 0.8145, 0.6448], ["O", 0.7486, 0.0759, 0.7413], ["In", 0.3413, 0.4057, 0.8221], ["In", 0.5532, 0.3796, 0.7046], ["Ca", 0.1831, 0.0513, 0.9357], ["In", 0.5491, 0.8782, 0.7467], ["O", 0.6735, 0.7642, 0.7524], ["Ca", 0.6747, 0.5271, 0.6429], ["In", 0.4392, 0.0631, 0.7055], ["O", 0.925, 0.951, 0.9047], ["O", 0.5857, 0.9525, 0.9037], ["O", 0.848, 0.6846, 0.6135], ["O", 0.2028, 0.5813, 0.804], ["O", 0.7849, 0.7379, 0.8604], ["O", 0.0658, 0.7135, 0.8957], ["Ca", 0.8862, 0.7059, 0.7519], ["In", 0.8953, 0.0019, 0.7537], ["O", 0.3195, 0.6481, 0.6149], ["In", 0.4045, 0.7366, 0.8193], ["In", 0.7351, 0.7688, 0.819], ["O", 0.5001, 0.0064, 0.6138], ["O", 0.5247, 0.8021, 0.7035], ["O", 0.1427, 0.2622, 0.8006], ["O", 0.2253, 0.3614, 0.669]]}, "structure_after_r2scan": {"lattice_angstrom": [[9.228, 5.328, 0.0], [-9.228, 5.328, 0.0], [0.0, 0.0, 47.36]], "sites_fractional": [["Si", 0.9992, 0.5004, 0.58], ["Si", 0.1702, 0.8317, 0.5779], ["Si", 0.0028, 0.9969, 0.5787], ["Si", 0.166, 0.3305, 0.578], ["Si", 0.3293, 0.6604, 0.5802], ["Si", 0.3344, 0.1669, 0.5768], ["Si", 0.4989, 0.4991, 0.5792], ["Si", 0.6652, 0.8321, 0.5804], ["Si", 0.5021, 0.0002, 0.5787], ["Si", 0.6677, 0.3364, 0.579], ["Si", 0.8353, 0.6681, 0.5784], ["Si", 0.8336, 0.1688, 0.5785], ["C", 0.1668, 0.6647, 0.5657], ["C", 0.3354, 0.9999, 0.5652], ["C", 0.1659, 0.1643, 0.5651], ["C", 0.3327, 0.498, 0.5655], ["C", 0.4986, 0.8304, 0.5667], ["C", 0.5003, 0.3342, 0.5651], ["C", 0.6664, 0.667, 0.5664], ["C", 0.8342, 0.9992, 0.5667], ["C", 0.6673, 0.1677, 0.5656], ["C", 0.8346, 0.5014, 0.5655], ["C", 0.003, 0.8328, 0.5652], ["C", 0.0004, 0.3338, 0.5658], ["Si", 0.1665, 0.6659, 0.5258], ["Si", 0.3339, 0.9998, 0.5253], ["Si", 0.1662, 0.1662, 0.5252], ["Si", 0.3332, 0.4998, 0.5257], ["Si", 0.4995, 0.8323, 0.5262], ["Si", 0.5002, 0.3338, 0.5255], ["Si", 0.6661, 0.6666, 0.526], ["Si", 0.8333, 0.9996, 0.526], ["Si", 0.6668, 0.167, 0.5257], ["Si", 0.8338, 0.5003, 0.5258], ["Si", 0.0006, 0.833, 0.5254], ["Si", 1.0, 0.3338, 0.5257], ["C", 0.1667, 0.5, 0.5123], ["C", 0.3333, 0.8333, 0.5123], ["C", 0.1667, 1.0, 0.5123], ["C", 0.3333, 0.3333, 0.5123], ["C", 0.5, 0.6667, 0.5123], ["C", 0.5, 0.1667, 0.5123], ["C", 0.6667, 0.5, 0.5123], ["C", 0.8333, 0.8333, 0.5123], ["C", 0.6667, 1.0, 0.5123], ["C", 0.8333, 0.3333, 0.5123], ["C", 0.0, 0.6667, 0.5123], ["C", 0.0, 0.1667, 0.5123], ["Si", 0.1667, 0.5, 0.4723], ["Si", 0.3333, 0.8333, 0.4723], ["Si", 0.1667, 1.0, 0.4723], ["Si", 0.3333, 0.3333, 0.4723], ["Si", 0.5, 0.6667, 0.4723], ["Si", 0.5, 0.1667, 0.4723], ["Si", 0.6667, 0.5, 0.4723], ["Si", 0.8333, 0.8333, 0.4723], ["Si", 0.6667, 1.0, 0.4723], ["Si", 0.8333, 0.3333, 0.4723], ["Si", 0.0, 0.6667, 0.4723], ["Si", 0.0, 0.1667, 0.4723], ["C", 0.1667, 0.6667, 0.459], ["C", 0.3333, 0.0, 0.459], ["C", 0.1667, 0.1667, 0.459], ["C", 0.3333, 0.5, 0.459], ["C", 0.5, 0.8333, 0.459], ["C", 0.5, 0.3333, 0.459], ["C", 0.6667, 0.6667, 0.459], ["C", 0.8333, 0.0, 0.459], ["C", 0.6667, 0.1667, 0.459], ["C", 0.8333, 0.5, 0.459], ["C", 0.0, 0.8333, 0.459], ["C", 0.0, 0.3333, 0.459], ["Si", 0.1667, 0.6667, 0.4191], ["Si", 0.3333, 0.0, 0.4191], ["Si", 0.1667, 0.1667, 0.4191], ["Si", 0.3333, 0.5, 0.4191], ["Si", 0.5, 0.8333, 0.4191], ["Si", 0.5, 0.3333, 0.4191], ["Si", 0.6667, 0.6667, 0.4191], ["Si", 0.8333, 0.0, 0.4191], ["Si", 0.6667, 0.1667, 0.4191], ["Si", 0.8333, 0.5, 0.4191], ["Si", 0.0, 0.8333, 0.4191], ["Si", 0.0, 0.3333, 0.4191], ["C", 1.0, 0.5, 0.406], ["C", 0.1667, 0.8333, 0.406], ["C", 0.0, 0.0, 0.406], ["C", 0.1667, 0.3333, 0.406], ["C", 0.3333, 0.6667, 0.406], ["C", 0.3333, 0.1667, 0.406], ["C", 0.5, 0.5, 0.406], ["C", 0.6667, 0.8333, 0.406], ["C", 0.5, 1.0, 0.406], ["C", 0.6667, 0.3333, 0.406], ["C", 0.8333, 0.6667, 0.406], ["C", 0.8333, 0.1667, 0.406], ["Si", 1.0, 0.5, 0.366], ["Si", 0.1667, 0.8333, 0.366], ["Si", 0.0, 0.0, 0.366], ["Si", 0.1667, 0.3333, 0.366], ["Si", 0.3333, 0.6667, 0.366], ["Si", 0.3333, 0.1667, 0.366], ["Si", 0.5, 0.5, 0.366], ["Si", 0.6667, 0.8333, 0.366], ["Si", 0.5, 1.0, 0.366], ["Si", 0.6667, 0.3333, 0.366], ["Si", 0.8333, 0.6667, 0.366], ["Si", 0.8333, 0.1667, 0.366], ["C", 0.1667, 0.6667, 0.3527], ["C", 0.3333, 0.0, 0.3527], ["C", 0.1667, 0.1667, 0.3527], ["C", 0.3333, 0.5, 0.3527], ["C", 0.5, 0.8333, 0.3527], ["C", 0.5, 0.3333, 0.3527], ["C", 0.6667, 0.6667, 0.3527], ["C", 0.8333, 0.0, 0.3527], ["C", 0.6667, 0.1667, 0.3527], ["C", 0.8333, 0.5, 0.3527], ["C", 0.0, 0.8333, 0.3527], ["C", 0.0, 0.3333, 0.3527], ["H", 0.1667, 0.6667, 0.3301], ["H", 0.3333, 0.0, 0.3301], ["H", 0.1667, 0.1667, 0.3301], ["H", 0.3333, 0.5, 0.3301], ["H", 0.5, 0.8333, 0.3301], ["H", 0.5, 0.3333, 0.3301], ["H", 0.6667, 0.6667, 0.3301], ["H", 0.8333, 0.0, 0.3301], ["H", 0.6667, 0.1667, 0.3301], ["H", 0.8333, 0.5, 0.3301], ["H", 0.0, 0.8333, 0.3301], ["H", 0.0, 0.3333, 0.3301], ["Si", 0.9985, 0.5014, 0.9999], ["Si", 0.1662, 0.8405, 0.999], ["Si", 0.0002, 0.0026, 0.0005], ["Si", 0.1632, 0.332, 0.9996], ["Si", 0.3322, 0.665, 0.0004], ["Si", 0.3409, 0.1694, 0.9988], ["Si", 0.4974, 0.4987, 0.9992], ["Si", 0.6652, 0.8339, 0.0023], ["Si", 0.495, 0.992, 0.9996], ["Si", 0.668, 0.3353, 0.9994], ["Si", 0.8342, 0.6693, 0.9997], ["Si", 0.8262, 0.162, 0.9996], ["C", 0.1662, 0.6694, 0.0121], ["C", 0.3339, 0.0008, 0.0131], ["C", 0.1697, 0.1686, 0.0121], ["C", 0.3304, 0.4977, 0.0127], ["C", 0.4974, 0.83, 0.0141], ["C", 0.5021, 0.3362, 0.0131], ["C", 0.6651, 0.6654, 0.0129], ["C", 0.8331, 0.0009, 0.0138], ["C", 0.662, 0.1639, 0.0125], ["C", 0.8339, 0.5023, 0.0129], ["C", 0.9988, 0.8351, 0.0133], ["C", 0.9963, 0.3317, 0.0124], ["Si", 0.1666, 0.6675, 0.0527], ["Si", 0.3336, 0.0003, 0.0528], ["Si", 0.1676, 0.1671, 0.0527], ["Si", 0.3328, 0.4992, 0.053], ["Si", 0.4991, 0.8327, 0.0536], ["Si", 0.5004, 0.3337, 0.0528], ["Si", 0.6663, 0.6657, 0.053], ["Si", 0.8335, 0.0004, 0.0534], ["Si", 0.6653, 0.1659, 0.0527], ["Si", 0.8334, 0.5006, 0.0529], ["Si", 0.9998, 0.8335, 0.053], ["Si", 0.9991, 0.3327, 0.0528], ["C", 0.1667, 0.5, 0.0663], ["C", 0.3333, 0.8333, 0.0663], ["C", 0.1667, 1.0, 0.0663], ["C", 0.3333, 0.3333, 0.0663], ["C", 0.5, 0.6667, 0.0663], ["C", 0.5, 0.1667, 0.0663], ["C", 0.6667, 0.5, 0.0663], ["C", 0.8333, 0.8333, 0.0663], ["C", 0.6667, 1.0, 0.0663], ["C", 0.8333, 0.3333, 0.0663], ["C", 0.0, 0.6667, 0.0663], ["C", 0.0, 0.1667, 0.0663], ["Si", 0.1667, 0.5, 0.1063], ["Si", 0.3333, 0.8333, 0.1063], ["Si", 0.1667, 1.0, 0.1063], ["Si", 0.3333, 0.3333, 0.1063], ["Si", 0.5, 0.6667, 0.1063], ["Si", 0.5, 0.1667, 0.1063], ["Si", 0.6667, 0.5, 0.1063], ["Si", 0.8333, 0.8333, 0.1063], ["Si", 0.6667, 1.0, 0.1063], ["Si", 0.8333, 0.3333, 0.1063], ["Si", 0.0, 0.6667, 0.1063], ["Si", 0.0, 0.1667, 0.1063], ["C", 0.1667, 0.6667, 0.1196], ["C", 0.3333, 0.0, 0.1196], ["C", 0.1667, 0.1667, 0.1196], ["C", 0.3333, 0.5, 0.1196], ["C", 0.5, 0.8333, 0.1196], ["C", 0.5, 0.3333, 0.1196], ["C", 0.6667, 0.6667, 0.1196], ["C", 0.8333, 0.0, 0.1196], ["C", 0.6667, 0.1667, 0.1196], ["C", 0.8333, 0.5, 0.1196], ["C", 0.0, 0.8333, 0.1196], ["C", 0.0, 0.3333, 0.1196], ["Si", 0.1667, 0.6667, 0.1595], ["Si", 0.3333, 0.0, 0.1595], ["Si", 0.1667, 0.1667, 0.1595], ["Si", 0.3333, 0.5, 0.1595], ["Si", 0.5, 0.8333, 0.1595], ["Si", 0.5, 0.3333, 0.1595], ["Si", 0.6667, 0.6667, 0.1595], ["Si", 0.8333, 0.0, 0.1595], ["Si", 0.6667, 0.1667, 0.1595], ["Si", 0.8333, 0.5, 0.1595], ["Si", 0.0, 0.8333, 0.1595], ["Si", 0.0, 0.3333, 0.1595], ["C", 1.0, 0.5, 0.1727], ["C", 0.1667, 0.8333, 0.1727], ["C", 0.0, 0.0, 0.1727], ["C", 0.1667, 0.3333, 0.1727], ["C", 0.3333, 0.6667, 0.1727], ["C", 0.3333, 0.1667, 0.1727], ["C", 0.5, 0.5, 0.1727], ["C", 0.6667, 0.8333, 0.1727], ["C", 0.5, 1.0, 0.1727], ["C", 0.6667, 0.3333, 0.1727], ["C", 0.8333, 0.6667, 0.1727], ["C", 0.8333, 0.1667, 0.1727], ["Si", 1.0, 0.5, 0.2127], ["Si", 0.1667, 0.8333, 0.2127], ["Si", 0.0, 0.0, 0.2127], ["Si", 0.1667, 0.3333, 0.2127], ["Si", 0.3333, 0.6667, 0.2127], ["Si", 0.3333, 0.1667, 0.2127], ["Si", 0.5, 0.5, 0.2127], ["Si", 0.6667, 0.8333, 0.2127], ["Si", 0.5, 1.0, 0.2127], ["Si", 0.6667, 0.3333, 0.2127], ["Si", 0.8333, 0.6667, 0.2127], ["Si", 0.8333, 0.1667, 0.2127], ["C", 0.1667, 0.6667, 0.226], ["C", 0.3333, 0.0, 0.226], ["C", 0.1667, 0.1667, 0.226], ["C", 0.3333, 0.5, 0.226], ["C", 0.5, 0.8333, 0.226], ["C", 0.5, 0.3333, 0.226], ["C", 0.6667, 0.6667, 0.226], ["C", 0.8333, 0.0, 0.226], ["C", 0.6667, 0.1667, 0.226], ["C", 0.8333, 0.5, 0.226], ["C", 0.0, 0.8333, 0.226], ["C", 0.0, 0.3333, 0.226], ["H", 0.1667, 0.6667, 0.2486], ["H", 0.3333, 0.0, 0.2486], ["H", 0.1667, 0.1667, 0.2486], ["H", 0.3333, 0.5, 0.2486], ["H", 0.5, 0.8333, 0.2486], ["H", 0.5, 0.3333, 0.2486], ["H", 0.6667, 0.6667, 0.2486], ["H", 0.8333, 0.0, 0.2486], ["H", 0.6667, 0.1667, 0.2486], ["H", 0.8333, 0.5, 0.2486], ["H", 0.0, 0.8333, 0.2486], ["H", 0.0, 0.3333, 0.2486], ["O", 0.2983, 0.6179, 0.9118], ["O", 0.1988, 0.6047, 0.6741], ["O", 0.588, 0.5751, 0.6867], ["In", 0.5401, 0.5436, 0.7656], ["Ca", 0.6709, 0.5038, 0.9364], ["In", 0.002, 0.8352, 0.876], ["O", 0.3093, 0.7645, 0.8542], ["O", 0.5718, 0.1192, 0.8465], ["In", 0.9866, 0.5321, 0.6866], ["O", 0.9989, 0.5009, 0.6144], ["O", 0.2786, 0.0111, 0.8082], ["O", 0.6427, 0.1932, 0.7897], ["Ca", 0.1115, 0.1004, 0.6927], ["Ca", 0.0582, 0.2013, 0.8786], ["O", 0.3489, 0.0443, 0.9015], ["O", 0.3331, 0.6581, 0.9652], ["O", 0.3464, 0.4971, 0.7449], ["In", 0.6977, 0.0577, 0.8159], ["In", 0.6974, 0.8416, 0.8828], ["O", 0.3609, 0.1739, 0.9647], ["O", 0.9421, 0.4278, 0.7258], ["In", 0.0011, 0.608, 0.8056], ["O", 0.0935, 0.7054, 0.7656], ["O", 0.6662, 0.8429, 0.9677], ["In", 0.0119, 0.7988, 0.6398], ["O", 0.1662, 0.3201, 0.6128], ["O", 0.9302, 0.403, 0.785], ["Ca", 0.5431, 0.1534, 0.9387], ["Ca", 0.1369, 0.5114, 0.7567], ["Ca", 0.3571, 0.5496, 0.698], ["O", 0.6682, 0.3454, 0.6129], ["O", 0.0044, 0.985, 0.6142], ["O", 0.3502, 0.1953, 0.7176], ["In", 0.9656, 0.32, 0.9434], ["O", 0.1534, 0.3343, 0.9638], ["O", 0.9996, 0.5022, 0.9648], ["In", 0.3407, 0.0165, 0.6376], ["In", 0.8511, 0.0146, 0.6338], ["Ca", 0.1517, 0.6877, 0.9386], ["O", 0.83, 0.1703, 0.6135], ["O", 0.4398, 0.3085, 0.8455], ["O", 0.095, 0.9992, 0.7668], ["In", 0.5039, 0.8075, 0.939], ["In", 0.0349, 0.3589, 0.8202], ["Ca", 0.786, 0.3172, 0.8706], ["O", 0.6784, 0.478, 0.7439], ["O", 0.1641, 0.8566, 0.9648], ["O", 0.3298, 0.1649, 0.6117], ["O", 0.2031, 0.4176, 0.853], ["In", 0.4204, 0.257, 0.8869], ["O", 0.9084, 0.3241, 0.6683], ["O", 0.9211, 0.882, 0.7192], ["O", 0.8543, 0.9781, 0.7988], ["In", 0.085, 0.0407, 0.8105], ["In", 0.3455, 0.3259, 0.6384], ["O", 0.9785, 0.5064, 0.845], ["O", 0.6492, 0.2361, 0.7131], ["In", 0.7193, 0.7916, 0.701], ["O", 0.8388, 0.009, 0.6769], ["O", 0.6762, 0.3428, 0.9652], ["O", 0.0414, 0.2005, 0.7291], ["O", 0.1817, 0.8375, 0.6129], ["In", 0.2471, 0.9203, 0.769], ["In", 0.8289, 0.8478, 0.9437], ["O", 0.4858, 0.9663, 0.9651], ["In", 0.4831, 0.1968, 0.8135], ["In", 0.1308, 0.4564, 0.6395], ["In", 0.3255, 0.4669, 0.9366], ["Ca", 0.6832, 0.2077, 0.644], ["O", 0.622, 0.8598, 0.8422], ["O", 0.6649, 0.8402, 0.6159], ["O", 0.6308, 0.7082, 0.9184], ["O", 0.3782, 0.9206, 0.7378], ["O", 0.505, 0.2933, 0.6627], ["In", 0.7508, 0.3162, 0.7545], ["In", 0.4387, 0.955, 0.8745], ["O", 0.4984, 0.4985, 0.614], ["In", 0.8703, 0.2048, 0.7056], ["O", 0.5142, 0.6109, 0.8085], ["O", 0.8342, 0.6761, 0.9646], ["O", 0.477, 0.0011, 0.6673], ["Ca", 0.2467, 0.2515, 0.7546], ["O", 0.6269, 0.3338, 0.9024], ["O", 0.4378, 0.3378, 0.7873], ["O", 0.8733, 0.1877, 0.8438], ["O", 0.8627, 0.6908, 0.7985], ["O", 0.8134, 0.1523, 0.9648], ["O", 0.5162, 0.8928, 0.7895], ["O", 0.4928, 0.498, 0.9641], ["O", 0.0003, 0.009, 0.9658], ["In", 0.154, 0.5731, 0.876], ["O", 0.8928, 0.6424, 0.671], ["O", 0.9833, 0.3549, 0.9009], ["O", 0.2691, 0.2859, 0.9094], ["O", 0.1683, 0.966, 0.665], ["O", 0.0865, 0.0267, 0.8535], ["Ca", 0.471, 0.8075, 0.6447], ["O", 0.7509, 0.0748, 0.7414], ["In", 0.3458, 0.4031, 0.8225], ["In", 0.5604, 0.3793, 0.7046], ["Ca", 0.1842, 0.0485, 0.937], ["In", 0.5507, 0.8769, 0.746], ["O", 0.6774, 0.7625, 0.7523], ["Ca", 0.6803, 0.5202, 0.6424], ["In", 0.4333, 0.062, 0.7045], ["O", 0.9255, 0.9477, 0.9046], ["O", 0.587, 0.9466, 0.9032], ["O", 0.8395, 0.6799, 0.6129], ["O", 0.2042, 0.576, 0.8028], ["O", 0.7924, 0.7391, 0.8597], ["O", 0.0697, 0.7106, 0.8955], ["Ca", 0.8899, 0.7046, 0.7497], ["In", 0.9003, 0.0049, 0.7534], ["O", 0.3196, 0.6453, 0.6148], ["In", 0.4047, 0.7324, 0.8187], ["In", 0.7383, 0.765, 0.8186], ["O", 0.5027, 0.0016, 0.6136], ["O", 0.5274, 0.797, 0.7037], ["O", 0.1477, 0.2605, 0.8008], ["O", 0.2245, 0.3449, 0.6696]]}, "definitions": "The barrier for holes is the channel's valence edge less the insulator's, and that for electrons is the insulator's conduction edge less the channel's. By our own rule, the glass's valence edge passes over one filled level for every 20 anions, which in oxides usually puts it 0.2 to 0.7 eV under the highest, and with nitrogen can put it further. Its conduction edge passes over up to as many empty levels that are spread over fewer than ten atoms.", "run_times": ["r²SCAN and HSE06 on the channel's crystal (8 atoms): 8 s on 16 vCPUs (Intel Xeon).", "melt, quench and vibrations of the glass with PET-MAD, 6 runs (115 atoms): 1,705 to 2,673 s each on 4 vCPUs (AMD EPYC).", "r²SCAN relaxation of the glass in the DFT code, 6 runs (115 atoms): 156 to 568 s each on 16 vCPUs (Intel Xeon).", "levels of the glass in the DFT code, once with HSE06 and twice with dielectric-dependent PBE0, 6 runs (115 atoms): 497 to 1,709 s each on 16 vCPUs (Intel Xeon).", "melt and quench of the insulator on the channel with PET-MAD, 10 runs (288 atoms): 1,103 to 1,946 s each on 16 vCPUs (AMD EPYC).", "r²SCAN relaxation of the stack in the DFT code, 10 runs (384 atoms): 198 to 537 s each on 16 vCPUs (AMD EPYC, Intel Xeon)."]}